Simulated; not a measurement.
{"material": "amorphous Al₀.₆Si₀.₄O₁.₇ on InAs", "family": "amorphous insulators on silicon, germanium and other cubic channels", "design": {"channel": "InAs", "host": "Al", "guest": "Si", "share": 0.4, "nitrogen": 0}, "what": "one cell of amorphous Al₀.₆Si₀.₄O₁.₇", "formula": "Al26O73Si17", "method": "Quenched from the melt with the learned potential PET-MAD, which also gave the vibrations, and relaxed with its cell in r²SCAN (our DFT code). The gap with vibrations is from one snapshot, so its difference from the gap at rest is noisy. A gap is at Γ. It passes over one filled level for every 20 anions, and up to as many empty ones that are spread over fewer than ten atoms. The optical permittivity is from r²SCAN in VASP.", "check_against_measurements": {"summary": "This method failed its check, against internal photoemission from one group on 12 channels and photoemission from seven groups on silicon. Between channels, a change in the insulator's conduction edge over the channel's valence edge was 0.68 eV off (root mean square), where 0.5 was allowed and predicting no change gives 0.70. A change of insulator was 0.69 eV off for electrons, against 0.64, and 0.87 for holes, against 0.92. Without silica, both were about twice as far off as predicting no change. Against internal photoemission, the conduction edges of insulators other than silica lay 0.5 eV too low on silicon, on average, and 0.5 eV too high on germanium. Barriers for holes were 0.7 eV too high on average, and Al₂O₃'s and HfO₂'s on silicon 0.9 to 2.3 eV too high. Nine of the alloy channels weren't compared, SiGe among them. The channel's gap, which the barrier for electrons subtracts, is unchecked, as are the density, the permittivity and the bonds.", "properties": {}}, "caveats": ["By our own rule, a cell is partly crystallised if its cations' strongest Bragg peak is over half a perfect crystal's. Glassy ones have 0.15 to 0.4 of it, and some lie between.", "The hybrid's gaps of these glasses can miss those of real films by about 2 eV either way. Silica's is 9.9 eV against a measured 8.9 (Afanas'ev and Stesmans, 2000)."], "quench_ps": 13.8, "partly_crystallised": false, "density_g_cm3": 2.575, "optical_permittivity_zz": 2.414, "gap_ev": {"r2scan": 4.845, "hse06": 5.95, "dielectric_dependent_pbe0": 8.392, "dielectric_dependent_pbe0_with_vibrations": 8.117}, "cations": {"Al": {"anions_around": 4.308, "median_bond_angstrom": 1.793}, "Si": {"anions_around": 4.0, "median_bond_angstrom": 1.623}}, "largest_force_left_ev_angstrom": 0.033, "structure_from_learned_potential": {"lattice_angstrom": [[11.563, 0.0, 0.0], [0.0, 11.563, 0.0], [0.0, 0.0, 11.563]], "sites_fractional": [["Al", 0.6254, 0.2949, 0.4038], ["O", 0.3918, 0.9923, 0.9697], ["O", 0.834, 0.5646, 0.902], ["O", 0.1908, 0.1742, 0.5629], ["O", 0.4323, 0.663, 0.7722], ["O", 0.3456, 0.7974, 0.3872], ["Al", 0.1132, 0.9834, 0.7766], ["Al", 0.0209, 0.4577, 0.3714], ["O", 0.1075, 0.3573, 0.4388], ["Si", 0.7969, 0.4572, 0.2553], ["O", 0.3252, 0.3269, 0.4904], ["O", 0.8597, 0.3227, 0.9198], ["Si", 0.3102, 0.043, 0.0885], ["Si", 0.2907, 0.705, 0.127], ["O", 0.5118, 0.417, 0.4181], ["O", 0.6292, 0.3045, 0.018], ["O", 0.5826, 0.8856, 0.0774], ["Si", 0.0926, 0.9368, 0.1833], ["O", 0.7083, 0.1689, 0.4107], ["O", 0.1663, 0.9639, 0.6176], ["Al", 0.3925, 0.4472, 0.1468], ["Al", 0.1412, 0.4457, 0.7802], ["O", 0.9127, 0.9327, 0.5274], ["O", 0.1573, 0.9274, 0.3112], ["Al", 0.8617, 0.4385, 0.8291], ["Al", 0.5247, 0.8012, 0.2505], ["O", 0.922, 0.4016, 0.2757], ["O", 0.8156, 0.9517, 0.094], ["O", 0.1385, 0.7642, 0.4651], ["O", 0.1938, 0.5736, 0.8569], ["O", 0.7452, 0.8877, 0.6915], ["O", 0.2333, 0.7413, 0.0078], ["O", 0.3888, 0.043, 0.202], ["O", 0.7652, 0.4368, 0.7012], ["Al", 0.6826, 0.8092, 0.8066], ["Si", 0.4268, 0.7095, 0.6412], ["O", 0.2005, 0.9577, 0.0946], ["O", 0.8054, 0.1224, 0.6276], ["O", 0.968, 0.9888, 0.769], ["Al", 0.9427, 0.7031, 0.2163], ["Al", 0.0185, 0.6819, 0.4278], ["O", 0.7017, 0.3899, 0.3236], ["Si", 0.4034, 0.3344, 0.3795], ["O", 0.9161, 0.7755, 0.3614], ["O", 0.9936, 0.4797, 0.743], ["O", 0.8495, 0.6942, 0.096], ["Si", 0.5379, 0.9553, 0.9665], ["Al", 0.2541, 0.4935, 0.9707], ["O", 0.597, 0.0797, 0.9541], ["O", 0.6368, 0.2604, 0.7899], ["Al", 0.7305, 0.8306, 0.0925], ["Al", 0.5314, 0.5658, 0.4549], ["Al", 0.6522, 0.892, 0.57], ["Si", 0.9886, 0.5884, 0.6462], ["O", 0.6387, 0.281, 0.5706], ["Al", 0.7336, 0.5865, 0.642], ["O", 0.9935, 0.5506, 0.5064], ["O", 0.5147, 0.9248, 0.3586], ["Si", 0.8703, 0.6862, 0.9557], ["Al", 0.421, 0.8797, 0.4836], ["Al", 0.868, 0.9886, 0.6631], ["O", 0.2909, 0.5589, 0.1064], ["Al", 0.1729, 0.8042, 0.6327], ["O", 0.8402, 0.9935, 0.3123], ["O", 0.6568, 0.6669, 0.7477], ["O", 0.7641, 0.7829, 0.9326], ["O", 0.5372, 0.4757, 0.1545], ["O", 0.6066, 0.0345, 0.5597], ["O", 0.4166, 0.7507, 0.1555], ["O", 0.8214, 0.1743, 0.1426], ["O", 0.0968, 0.6714, 0.663], ["O", 0.4273, 0.6044, 0.5528], ["O", 0.5571, 0.8798, 0.8508], ["O", 0.4091, 0.2076, 0.8717], ["O", 0.9981, 0.7172, 0.9174], ["O", 0.3662, 0.0556, 0.6828], ["Si", 0.8522, 0.8967, 0.41], ["O", 0.3653, 0.3911, 0.006], ["Si", 0.6972, 0.1406, 0.5456], ["Si", 0.6433, 0.3551, 0.6936], ["Si", 0.2157, 0.8057, 0.3491], ["O", 0.2706, 0.1726, 0.0629], ["O", 0.0087, 0.0481, 0.177], ["O", 0.0321, 0.5994, 0.3004], ["Si", 0.2675, 0.0591, 0.5841], ["O", 0.5467, 0.6729, 0.3484], ["O", 0.7285, 0.8298, 0.4497], ["O", 0.6779, 0.5925, 0.5017], ["O", 0.3403, 0.3753, 0.2649], ["O", 0.8003, 0.5939, 0.2906], ["O", 0.6816, 0.7827, 0.2311], ["O", 0.1799, 0.3664, 0.9062], ["O", 0.2098, 0.7176, 0.2407], ["O", 0.5519, 0.4593, 0.7019], ["Al", 0.2893, 0.2653, 0.9508], ["Al", 0.7915, 0.2821, 0.045], ["O", 0.1998, 0.0857, 0.8446], ["O", 0.3234, 0.7999, 0.6124], ["Si", 0.1947, 0.3131, 0.5375], ["O", 0.5928, 0.52, 0.9401], ["Al", 0.561, 0.2149, 0.908], ["O", 0.7593, 0.4364, 0.1128], ["Al", 0.1445, 0.7247, 0.8888], ["Al", 0.3469, 0.0712, 0.8298], ["Si", 0.8668, 0.0462, 0.1796], ["Al", 0.5492, 0.572, 0.8055], ["O", 0.8675, 0.6514, 0.6536], ["O", 0.1873, 0.3852, 0.6556], ["O", 0.0241, 0.8189, 0.1622], ["O", 0.524, 0.8101, 0.5845], ["Al", 0.4419, 0.06, 0.34], ["O", 0.1667, 0.8376, 0.7896], ["O", 0.3479, 0.0217, 0.4688], ["Si", 0.6239, 0.4448, 0.0522], ["Al", 0.7006, 0.6927, 0.3592], ["O", 0.4817, 0.2134, 0.3627]]}, "structure_after_r2scan": {"lattice_angstrom": [[12.056, 0.014, -0.168], [0.014, 11.243, 0.031], [-0.168, 0.031, 11.168]], "sites_fractional": [["Al", 0.5911, 0.2954, 0.3912], ["O", 0.3889, 0.9923, 0.9672], ["O", 0.838, 0.5565, 0.906], ["O", 0.2189, 0.1941, 0.5714], ["O", 0.4182, 0.6142, 0.798], ["O", 0.3476, 0.8158, 0.4419], ["Al", 0.1042, 0.009, 0.7544], ["Al", 0.0163, 0.4519, 0.3684], ["O", 0.1069, 0.3451, 0.4199], ["Si", 0.7897, 0.435, 0.2725], ["O", 0.3172, 0.3645, 0.4715], ["O", 0.8614, 0.3076, 0.9248], ["Si", 0.3153, 0.0657, 0.0832], ["Si", 0.3006, 0.731, 0.1143], ["O", 0.506, 0.4323, 0.4055], ["O", 0.634, 0.2825, 0.0159], ["O", 0.5896, 0.9078, 0.1002], ["Si", 0.1101, 0.9561, 0.1961], ["O", 0.6117, 0.1315, 0.3901], ["O", 0.1753, 0.9741, 0.5983], ["Al", 0.405, 0.4743, 0.1202], ["Al", 0.1402, 0.4706, 0.768], ["O", 0.9146, 0.9013, 0.5532], ["O", 0.1909, 0.941, 0.3158], ["Al", 0.8654, 0.4275, 0.8325], ["Al", 0.5336, 0.8154, 0.2391], ["O", 0.916, 0.394, 0.2769], ["O", 0.8371, 0.9381, 0.113], ["O", 0.1482, 0.7684, 0.4605], ["O", 0.1837, 0.6075, 0.8382], ["O", 0.7373, 0.8776, 0.719], ["O", 0.2212, 0.7795, 0.008], ["O", 0.401, 0.0553, 0.1916], ["O", 0.7669, 0.4173, 0.6971], ["Al", 0.6761, 0.7887, 0.8334], ["Si", 0.407, 0.6947, 0.6604], ["O", 0.1964, 0.0027, 0.0963], ["O", 0.7723, 0.0843, 0.5842], ["O", 0.9649, 0.039, 0.7521], ["Al", 0.9782, 0.7115, 0.2238], ["Al", 0.0309, 0.6763, 0.4517], ["O", 0.7124, 0.3434, 0.3392], ["Si", 0.3888, 0.3682, 0.3562], ["O", 0.9232, 0.7658, 0.3698], ["O", 0.99, 0.4789, 0.7476], ["O", 0.8852, 0.6621, 0.1177], ["Si", 0.5253, 0.9413, 0.9743], ["Al", 0.3107, 0.5438, 0.9028], ["O", 0.5913, 0.0535, 0.9265], ["O", 0.654, 0.2302, 0.7813], ["Al", 0.7289, 0.8423, 0.105], ["Al", 0.5149, 0.5796, 0.4586], ["Al", 0.6471, 0.8569, 0.5934], ["Si", 0.9619, 0.5802, 0.6402], ["O", 0.6255, 0.2602, 0.5585], ["Al", 0.7185, 0.5702, 0.6498], ["O", 0.9683, 0.5299, 0.5028], ["O", 0.5142, 0.9276, 0.3502], ["Si", 0.8764, 0.674, 0.9745], ["Al", 0.4492, 0.912, 0.4936], ["Al", 0.8572, 0.9835, 0.6691], ["O", 0.3265, 0.5955, 0.0591], ["Al", 0.1633, 0.8095, 0.6266], ["O", 0.8396, 0.9893, 0.3376], ["O", 0.644, 0.653, 0.7573], ["O", 0.7623, 0.7676, 0.9627], ["O", 0.5435, 0.4566, 0.1613], ["O", 0.5771, 0.9959, 0.5675], ["O", 0.4202, 0.7884, 0.1378], ["O", 0.8231, 0.1645, 0.1583], ["O", 0.0547, 0.683, 0.6221], ["O", 0.4169, 0.5917, 0.5651], ["O", 0.5461, 0.8342, 0.8818], ["O", 0.4233, 0.2083, 0.8516], ["O", 0.9871, 0.7253, 0.9202], ["O", 0.3724, 0.0324, 0.6783], ["Si", 0.8528, 0.8776, 0.4284], ["O", 0.4057, 0.4221, 0.9695], ["Si", 0.6533, 0.1102, 0.5284], ["Si", 0.6516, 0.333, 0.6871], ["Si", 0.2384, 0.8124, 0.3611], ["O", 0.2972, 0.2012, 0.0429], ["O", 0.0121, 0.0533, 0.2111], ["O", 0.0491, 0.5986, 0.3123], ["Si", 0.28, 0.0661, 0.5733], ["O", 0.5368, 0.6833, 0.345], ["O", 0.7284, 0.8163, 0.4645], ["O", 0.6546, 0.595, 0.5118], ["O", 0.332, 0.4276, 0.2411], ["O", 0.7727, 0.5681, 0.3138], ["O", 0.6845, 0.7733, 0.2337], ["O", 0.2284, 0.3982, 0.8694], ["O", 0.2472, 0.7219, 0.2476], ["O", 0.5632, 0.4386, 0.7032], ["Al", 0.3245, 0.2959, 0.9277], ["Al", 0.7942, 0.2699, 0.0516], ["O", 0.2055, 0.0937, 0.8265], ["O", 0.295, 0.7623, 0.672], ["Si", 0.1985, 0.3308, 0.5249], ["O", 0.6161, 0.5108, 0.9488], ["Al", 0.568, 0.1984, 0.896], ["O", 0.7555, 0.4154, 0.1236], ["Al", 0.1259, 0.7475, 0.8923], ["Al", 0.3455, 0.0717, 0.8235], ["Si", 0.877, 0.0403, 0.2036], ["Al", 0.5508, 0.5458, 0.8163], ["O", 0.845, 0.6385, 0.6586], ["O", 0.1752, 0.4212, 0.6311], ["O", 0.0534, 0.8293, 0.1726], ["O", 0.5068, 0.7967, 0.612], ["Al", 0.4634, 0.0798, 0.33], ["O", 0.1228, 0.8531, 0.776], ["O", 0.3675, 0.0506, 0.4606], ["Si", 0.6283, 0.4239, 0.0604], ["Al", 0.6886, 0.6803, 0.3648], ["O", 0.4535, 0.2435, 0.3298]]}, "run_times": ["r²SCAN and HSE06 on the channel's crystal in our DFT code (8 atoms): 52 s on 16 vCPUs (AMD EPYC).", "melt, quench and vibrations of the glass with PET-MAD, 6 runs (116 atoms): 2,317 to 2,415 s each on 4 vCPUs (AMD EPYC).", "r²SCAN relaxation of the glass in our DFT code, 6 runs (116 atoms): 118 to 211 s each on 16 vCPUs (AMD EPYC, Intel Xeon).", "levels of the glass in our DFT code, once with HSE06 and twice with dielectric-dependent PBE0, 6 runs (116 atoms): 167 to 314 s each on 16 vCPUs (AMD EPYC, Intel Xeon).", "melt and quench of the insulator on the channel with PET-MAD, 10 runs (281 atoms): 688 to 1,924 s each on 16 vCPUs (AMD EPYC, Intel Xeon).", "r²SCAN relaxation of the stack in our DFT code, 10 runs (281 atoms): 250 to 526 s each on 16 vCPUs (AMD EPYC, Intel Xeon)."]}